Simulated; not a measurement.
{"formula": "NH4CsBr2", "space_group": "I4_1/amd", "property": "effective masses", "method": {"name": "r²SCAN without spin–orbit coupling or phonons, as the bare bands' conductivity masses, averaged over each edge's carriers at 300 K", "program": "The DFT code and BoltzTraP2 26.3.1", "known_error": "In our tests against HSE06 with spin–orbit coupling, r²SCAN's mean masses were 8% off for the electrons of 12 semiconductors and 13% off for the holes of nine, which were mostly too light."}, "notes": ["A carrier's mass is the harmonic mean over directions.", "The distance to the next band is the least at one k-point, among the states within 0.1 eV of the edge.", "Spin–orbit coupling splits a degenerate valence top, and can make the holes' density-of-states mass lighter.", "The remaining notes are on the crystal's structure and ground state.", "The gap in r²SCAN is typically 20 to 30% too narrow, by our tests."], "structure": {"origin_choice": 2, "cell": {"a": 7.062, "c": 14.272}, "sites": [["Cs", "4a", 0, 0.75, 0.125], ["N", "4b", 0, 0.25, 0.375], ["H", "16h", 0, 0.1311, 0.4161], ["Br", "8e", 0, 0.25, 0.1391]], "relaxed_in": "r²SCAN", "starting_structure": "a calculated one from the Alexandria database"}, "values": {"electron_mass_mₑ": 0.41, "electron_masses_by_direction_mₑ": {"in the ab plane": 0.41, "along c": 0.4}, "electron_density_of_states_mass_mₑ": 0.4, "effective_density_of_conduction_states_at_300_K_per_cm3": 6.4e+18, "conduction_bottom_at": "Γ", "distance_to_the_next_conduction_band_eV": 1.38, "hole_mass_mₑ": 2.5, "hole_masses_by_direction_mₑ": {"in the ab plane": 1.7, "along c": 42}, "hole_density_of_states_mass_mₑ": 12, "effective_density_of_valence_states_at_300_K_per_cm3": 1e+21, "valence_top_at": "Γ", "distance_to_the_next_valence_band_eV": 0.0}, "ground_state": {"method": "r²SCAN", "program": "dft", "energy_above_hull_meV_per_atom": 30, "magnetic_order": "none"}, "notes_on_the_results": {"notes": ["Two bands meet at the valence top, to within 5 meV."]}, "run_times": {"this_property": ["r²SCAN single point with band energies, 2 runs (16 atoms, 32 k-points): 10 s (bands at 1 k-point) and 17 s (bands at 20 k-points) on 4 vCPUs (Intel Xeon).", "r²SCAN single point with band energies, 5 runs (16 atoms, 32 k-points): from 9 s (bands at 246 k-points) to 13 s (bands at 320 k-points) on 16 vCPUs, summing to 56 s.", "BoltzTraP2, band interpolation and Boltzmann transport (16 atoms, 13 bands, 444 irreducible k-points): 8 s on 4 vCPUs (AMD EPYC).", "Together these used 17 vCPU-minutes."]}}